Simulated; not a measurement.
{"formula": "La2IrB10", "space_group": "Pbam", "property": "optical response and colour of a metal", "method": {"name": "r²SCAN", "program": "dft", "known_error": "In our tests on 21 metals, its reflectance near 633 nm missed the measured one by 4 percentage points in the median, but by 19 to 28 in copper, TiN and AuAl₂, and in an earlier test by 38 in VN."}, "notes": ["The spectrum is that of independent particles, without local fields or spin–orbit coupling. The free electrons' damping isn't calculated, but taken as 0.1 eV. The transitions between bands are smeared by 0.1 eV, and their lifetimes, which would smooth peaks and dips, are left out.", "A reflectance is a flat surface's at normal incidence, and the colour is that of its mirror reflection in daylight. They and ε are means over polarisations. The film is free-standing and has that mean ε, and the sunlight is AM1.5G. The sphere is far smaller than the wavelength, and a value for a range is a mean over photon energy. The dip is the lowest clear local minimum from 390 to 750 nm, and its place is only rough.", "r²SCAN misplaces the f levels of La, so the transitions from or to them are unreliable.", "The lowest plasmon is taken as the first energy at which ε₁ rises through zero with an ε₂ under 2, or under 5 if that zero is sharp. The strongest peak of energy loss can lie far higher. Over 8 eV ε₁ often grazes zero, so the plasmon can be many eV wide, and another zero could have counted. Its energy hasn't been tested against measurement."], "values": {"unscreened_plasma_energy_of_free_electrons_eV": 3.18, "least_unscreened_plasma_energy_over_polarisations_eV": 2.79, "polarisation_of_plasmon_and_onset": "along c", "lowest_plasmon_eV": 16.99, "interband_onset_eV": null, "reflectance_percent": {"450 nm": 33, "550 nm": 37, "633 nm": 38, "650 nm": 38}, "permittivity_at_633_nm": {"ε1": 7.0, "ε2": 11}, "dip_in_reflectance": {"wavelength_nm": 470, "reflectance_percent": 33}, "interband_ε2": {"0.5 eV": 12, "0.75 eV": 8.2, "1 eV": 8.8, "1.25 eV": 10, "1.5 eV": 12, "2 eV": 11, "3 eV": 9.4, "5 eV": 8.3}, "colour_CIELAB": {"L*": 67, "a*": 0, "b*": 4, "C*": 4}, "sunlight_absorbed_by_an_opaque_piece_percent": 60, "daylight_through_a_10_nm_film_percent": 39, "width_of_hyperbolic_range_eV": 0.0, "absorption_of_a_small_sphere_in_water_um2_per_um3": {"400 to 700 nm": 12, "700 to 1350 nm": 6.8}, "mean_interband_ε2_from_800_to_2500_nm": 9.8}, "structure": {"cell": {"a": 5.779, "b": 11.531, "c": 4.252}, "sites": [["La", "4g", 0.2094, 0.3664, 0], ["Ir", "2b", 0, 0, 0.5], ["B", "4h", 0.0553, 0.1924, 0.5], ["B", "4h", 0.1201, 0.5435, 0.5], ["B", "4h", 0.1395, 0.6967, 0.5], ["B", "8i", 0.2167, 0.1176, 0.201]], "relaxed_in": "r²SCAN", "starting_structure": "a calculated one from the Alexandria database"}, "ground_state": {"method": "r²SCAN", "program": "dft", "energy_above_hull_meV_per_atom": 0, "magnetic_order": "none"}, "notes_on_the_results": {"notes": ["The free electrons' plasma energy is 3.18 eV (2.8 along a, 2.8 along b and 3.8 along c). The plasmon is given for light polarised along c, where the crystal conducts best. That polarisation's ε₁ first rises through zero at 1.10 eV, but with an ε₂ of 8.9 that is too damped to count as a plasmon. The lowest zero that is sharp, or has little loss, is the plasmon at 16.99 eV.", "Up to 8 eV, the mean ε₂ of the transitions between bands has local peaks of 12 at 1.5 eV and 11 at 4.1 eV. For light polarised along c, the ε₂ of the transitions between bands is already over 1 at 0.3 eV, the lowest energy that is looked at, so no onset is given. A clear window, in which it stays under 1 just above the plasmon, is looked for only where the plasmon lies under 5 eV.", "At 633 nm, by axis, ε is 7.7 + 15i along a, 7.9 + 13i along b and 5.6 + 6.5i along c. Depending on the polarisation, it reflects 43% along a, 41% along b and 29% along c, a contrast of 15 points by the unrounded values.", "The absorption of a small sphere of it in water has no strong, clear peak between 0.5 and 5 eV, but rises to 41 μm² per μm³ by 5 eV. The sphere's plasmon needs ε₁ near −3.5 and a small ε₂.", "From 0.65 eV to 1.10 eV, ε₁ is negative for one polarisation and positive for another, and that is the widest of several such stretches. But to count as hyperbolic it has to be larger in size than ε₂ in both, and no such range is 0.05 eV wide. Within that stretch it comes nearest at 0.84 eV, where ε is 7.4 + 7.6i along a, 7.0 + 12i along b and −9.2 + 9.3i along c."]}, "run_times": {"this_property": ["r²SCAN single point with independent-particle optics (26 atoms, 216 k-points, 152 empty bands, k·p interpolation between the k-points): 21 min on 16 vCPUs (AMD EPYC)."]}}